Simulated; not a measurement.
{"material": "amorphous Mg₀.₆Hf₀.₄O₁.₄ on Si₃Ge", "family": "amorphous insulators on silicon, germanium and other cubic channels", "design": {"channel": "Si3Ge", "host": "Mg", "guest": "Hf", "share": 0.4, "nitrogen": 0}, "what": "one cell of amorphous Mg₀.₆Hf₀.₄O₁.₄", "formula": "Hf19Mg28O66", "method": "Quenched from the melt with the learned potential PET-MAD, which also gave the vibrations, and relaxed with its cell in r²SCAN (our DFT code). The gap with vibrations is from one snapshot, so its difference from the gap at rest is noisy. A gap is at Γ. It passes over one filled level for every 20 anions, and up to as many empty ones that are spread over fewer than ten atoms. The optical permittivity is from r²SCAN in VASP.", "check_against_measurements": {"summary": "This method failed its check, against internal photoemission from one group on 12 channels and photoemission from seven groups on silicon. Between channels, a change in the insulator's conduction edge over the channel's valence edge was 0.68 eV off (root mean square), where 0.5 was allowed and predicting no change gives 0.70. A change of insulator was 0.69 eV off for electrons, against 0.64, and 0.87 for holes, against 0.92. Without silica, both were about twice as far off as predicting no change. Against internal photoemission, the conduction edges of insulators other than silica lay 0.5 eV too low on silicon, on average, and 0.5 eV too high on germanium. Barriers for holes were 0.7 eV too high on average, and Al₂O₃'s and HfO₂'s on silicon 0.9 to 2.3 eV too high. Nine of the alloy channels weren't compared, SiGe among them. The channel's gap, which the barrier for electrons subtracts, is unchecked, as are the density, the permittivity and the bonds.", "properties": {}}, "caveats": ["By our own rule, a cell is partly crystallised if its cations' strongest Bragg peak is over half a perfect crystal's. Glassy ones have 0.15 to 0.4 of it, and some lie between.", "The hybrid's gaps of these glasses can miss those of real films by about 2 eV either way. Silica's is 9.9 eV against a measured 8.9 (Afanas'ev and Stesmans, 2000)."], "quench_ps": 14.4, "partly_crystallised": false, "density_g_cm3": 6.096, "optical_permittivity_zz": 3.383, "gap_ev": {"r2scan": 4.32, "hse06": 5.305, "dielectric_dependent_pbe0": 6.466, "dielectric_dependent_pbe0_with_vibrations": 6.249}, "cations": {"Hf": {"anions_around": 6.053, "median_bond_angstrom": 2.09}, "Mg": {"anions_around": 4.714, "median_bond_angstrom": 2.01}}, "largest_force_left_ev_angstrom": 0.024, "structure_from_learned_potential": {"lattice_angstrom": [[11.154, 0.0, 0.0], [0.0, 11.154, 0.0], [0.0, 0.0, 11.154]], "sites_fractional": [["Mg", 0.3204, 0.4437, 0.9295], ["Hf", 0.6426, 0.7572, 0.7044], ["Hf", 0.3243, 0.1481, 0.2276], ["Hf", 0.8263, 0.4174, 0.0924], ["Mg", 0.1101, 0.0529, 0.7683], ["O", 0.6573, 0.6589, 0.3143], ["O", 0.4172, 0.5799, 0.894], ["O", 0.3239, 0.5333, 0.5613], ["Mg", 0.2137, 0.6308, 0.1599], ["Mg", 0.1915, 0.307, 0.7538], ["O", 0.5957, 0.495, 0.5355], ["O", 0.6241, 0.0507, 0.0728], ["Hf", 0.7792, 0.7811, 0.3757], ["O", 0.4411, 0.2536, 0.5863], ["O", 0.0146, 0.652, 0.8883], ["O", 0.0094, 0.7126, 0.6207], ["O", 0.6823, 0.9249, 0.7533], ["O", 0.8148, 0.0888, 0.8664], ["O", 0.8364, 0.406, 0.5515], ["Hf", 0.1462, 0.7806, 0.8939], ["O", 0.4536, 0.8872, 0.8671], ["Mg", 0.5849, 0.2264, 0.3074], ["Hf", 0.4166, 0.4421, 0.2116], ["Hf", 0.5875, 0.4978, 0.9487], ["O", 0.1757, 0.2807, 0.5777], ["O", 0.9561, 0.2784, 0.144], ["Mg", 0.0592, 0.8613, 0.5467], ["O", 0.4913, 0.0747, 0.3195], ["O", 0.0425, 0.4704, 0.6697], ["Hf", 0.4826, 0.2841, 0.7687], ["O", 0.4049, 0.9719, 0.5752], ["Mg", 0.6052, 0.9867, 0.9061], ["Mg", 0.6962, 0.732, 0.0378], ["O", 0.2805, 0.1489, 0.7646], ["O", 0.6824, 0.3447, 0.0307], ["O", 0.4594, 0.2584, 0.1751], ["O", 0.022, 0.2477, 0.4117], ["Mg", 0.2941, 0.7467, 0.3701], ["O", 0.5218, 0.5624, 0.1071], ["Mg", 0.552, 0.2129, 0.0273], ["O", 0.8513, 0.6254, 0.4351], ["Mg", 0.6944, 0.4179, 0.6556], ["O", 0.468, 0.7241, 0.6725], ["Mg", 0.8911, 0.2811, 0.3079], ["Mg", 0.9815, 0.5868, 0.3111], ["O", 0.0953, 0.521, 0.4344], ["O", 0.6661, 0.2531, 0.7146], ["O", 0.0053, 0.8941, 0.8077], ["O", 0.5093, 0.132, 0.8675], ["Mg", 0.5069, 0.6978, 0.2403], ["Mg", 0.4149, 0.5538, 0.7156], ["O", 0.357, 0.6113, 0.2731], ["O", 0.8749, 0.1357, 0.5804], ["O", 0.5726, 0.4039, 0.3203], ["O", 0.3585, 0.0354, 0.0931], ["O", 0.9328, 0.3879, 0.9486], ["Hf", 0.0233, 0.8722, 0.2287], ["Mg", 0.0997, 0.0854, 0.4171], ["O", 0.0242, 0.226, 0.7478], ["O", 0.2328, 0.6888, 0.7542], ["O", 0.0327, 0.5398, 0.1394], ["O", 0.6938, 0.9336, 0.3189], ["O", 0.1204, 0.0205, 0.2547], ["O", 0.268, 0.7336, 0.0202], ["O", 0.823, 0.8096, 0.9544], ["Mg", 0.9343, 0.2204, 0.8936], ["Mg", 0.1769, 0.3592, 0.4187], ["O", 0.6106, 0.6886, 0.8873], ["Hf", 0.1039, 0.3811, 0.0758], ["Mg", 0.3525, 0.0396, 0.9007], ["Hf", 0.3027, 0.1373, 0.5774], ["O", 0.3325, 0.3686, 0.3502], ["O", 0.469, 0.3532, 0.9527], ["O", 0.6545, 0.0584, 0.5348], ["O", 0.2273, 0.7752, 0.5318], ["O", 0.1371, 0.0186, 0.5829], ["O", 0.9355, 0.9096, 0.408], ["Hf", 0.7034, 0.5066, 0.3959], ["Mg", 0.7483, 0.0467, 0.1894], ["Hf", 0.7374, 0.0963, 0.6904], ["Mg", 0.023, 0.4877, 0.8397], ["O", 0.7826, 0.6465, 0.7026], ["O", 0.2672, 0.4668, 0.1022], ["O", 0.7563, 0.1749, 0.3095], ["Mg", 0.9114, 0.7446, 0.776], ["O", 0.7728, 0.5749, 0.0337], ["O", 0.8837, 0.7445, 0.2218], ["O", 0.136, 0.743, 0.2804], ["O", 0.2666, 0.1366, 0.401], ["O", 0.5469, 0.803, 0.1015], ["O", 0.5749, 0.4547, 0.7723], ["Hf", 0.5397, 0.9474, 0.4448], ["Hf", 0.9818, 0.2923, 0.5877], ["Hf", 0.4434, 0.7411, 0.9652], ["Mg", 0.5028, 0.9595, 0.1723], ["O", 0.2351, 0.9207, 0.8128], ["O", 0.833, 0.4419, 0.2758], ["O", 0.0486, 0.0955, 0.9525], ["O", 0.1554, 0.3923, 0.9069], ["O", 0.3408, 0.3956, 0.7592], ["O", 0.444, 0.8369, 0.3357], ["Hf", 0.9166, 0.9619, 0.9547], ["Hf", 0.328, 0.8351, 0.6761], ["O", 0.0468, 0.8345, 0.0479], ["O", 0.9064, 0.0047, 0.136], ["Hf", 0.1624, 0.5975, 0.5862], ["Mg", 0.0521, 0.123, 0.1276], ["Mg", 0.8011, 0.0547, 0.4343], ["Mg", 0.4382, 0.4146, 0.4903], ["Mg", 0.9036, 0.5724, 0.5903], ["Mg", 0.9318, 0.6797, 0.0471], ["O", 0.6627, 0.8099, 0.5231], ["O", 0.1892, 0.2394, 0.1491]]}, "structure_after_r2scan": {"lattice_angstrom": [[11.279, 0.126, 0.009], [0.126, 11.083, 0.034], [0.009, 0.034, 11.175]], "sites_fractional": [["Mg", 0.3191, 0.4463, 0.9298], ["Hf", 0.6382, 0.7602, 0.7081], ["Hf", 0.3304, 0.1531, 0.2303], ["Hf", 0.8236, 0.4149, 0.0891], ["Mg", 0.1108, 0.0531, 0.7707], ["O", 0.6583, 0.6638, 0.3114], ["O", 0.4152, 0.5815, 0.8899], ["O", 0.3204, 0.5361, 0.5617], ["Mg", 0.2139, 0.6322, 0.1628], ["Mg", 0.1903, 0.31, 0.7528], ["O", 0.593, 0.468, 0.5156], ["O", 0.6253, 0.0535, 0.0754], ["Hf", 0.7807, 0.7812, 0.3795], ["O", 0.4372, 0.2486, 0.59], ["O", 0.0146, 0.6532, 0.8894], ["O", 0.0061, 0.7121, 0.6184], ["O", 0.6813, 0.9259, 0.7583], ["O", 0.821, 0.092, 0.8653], ["O", 0.8394, 0.4028, 0.5658], ["Hf", 0.1455, 0.779, 0.894], ["O", 0.4536, 0.885, 0.8714], ["Mg", 0.5886, 0.2307, 0.2995], ["Hf", 0.4217, 0.448, 0.2087], ["Hf", 0.5849, 0.4974, 0.9395], ["O", 0.1767, 0.2824, 0.5763], ["O", 0.9587, 0.2787, 0.141], ["Mg", 0.0562, 0.863, 0.5477], ["O", 0.4943, 0.0817, 0.3238], ["O", 0.0454, 0.4709, 0.6703], ["Hf", 0.4782, 0.2809, 0.77], ["O", 0.4036, 0.9696, 0.5753], ["Mg", 0.599, 0.9839, 0.9115], ["Mg", 0.6953, 0.7316, 0.0355], ["O", 0.2783, 0.148, 0.7648], ["O", 0.6832, 0.3465, 0.0212], ["O", 0.4591, 0.2607, 0.1699], ["O", 0.0213, 0.2455, 0.4121], ["Mg", 0.2982, 0.7525, 0.3695], ["O", 0.5173, 0.5726, 0.095], ["Mg", 0.5539, 0.2149, 0.0254], ["O", 0.8454, 0.619, 0.4385], ["Mg", 0.6861, 0.4027, 0.6458], ["O", 0.4659, 0.7247, 0.6707], ["Mg", 0.8947, 0.277, 0.3041], ["Mg", 0.973, 0.5769, 0.3109], ["O", 0.0964, 0.5155, 0.4286], ["O", 0.6579, 0.2449, 0.7177], ["O", 0.0064, 0.8945, 0.8089], ["O", 0.5018, 0.1303, 0.8733], ["Mg", 0.5091, 0.7034, 0.239], ["Mg", 0.4048, 0.5581, 0.716], ["O", 0.3627, 0.6151, 0.2724], ["O", 0.8761, 0.1345, 0.5841], ["O", 0.5901, 0.4105, 0.284], ["O", 0.3587, 0.0358, 0.0997], ["O", 0.9319, 0.3908, 0.9475], ["Hf", 0.0233, 0.8697, 0.2308], ["Mg", 0.1037, 0.0855, 0.4173], ["O", 0.028, 0.2265, 0.7489], ["O", 0.2295, 0.6872, 0.7521], ["O", 0.0385, 0.5428, 0.1417], ["O", 0.6925, 0.9328, 0.3188], ["O", 0.1145, 0.018, 0.2598], ["O", 0.2675, 0.7327, 0.0199], ["O", 0.8222, 0.8138, 0.9587], ["Mg", 0.9391, 0.2212, 0.8946], ["Mg", 0.1814, 0.3492, 0.4106], ["O", 0.6096, 0.6869, 0.887], ["Hf", 0.1055, 0.3838, 0.0783], ["Mg", 0.3498, 0.0365, 0.9037], ["Hf", 0.3007, 0.1355, 0.5797], ["O", 0.3432, 0.3697, 0.3499], ["O", 0.4696, 0.3559, 0.9497], ["O", 0.658, 0.0556, 0.5371], ["O", 0.2239, 0.7756, 0.5296], ["O", 0.1392, 0.0178, 0.5837], ["O", 0.9302, 0.9067, 0.4123], ["Hf", 0.7023, 0.5065, 0.3842], ["Mg", 0.7494, 0.0443, 0.1905], ["Hf", 0.7405, 0.093, 0.6928], ["Mg", 0.0234, 0.4892, 0.8401], ["O", 0.7814, 0.6549, 0.7059], ["O", 0.2695, 0.4663, 0.1032], ["O", 0.7585, 0.1758, 0.3084], ["Mg", 0.9104, 0.7484, 0.7775], ["O", 0.779, 0.5777, 0.0397], ["O", 0.8887, 0.7407, 0.2291], ["O", 0.1443, 0.7484, 0.2806], ["O", 0.2648, 0.1435, 0.4016], ["O", 0.5481, 0.8077, 0.1002], ["O", 0.5706, 0.4555, 0.7629], ["Hf", 0.5411, 0.9491, 0.4484], ["Hf", 0.9841, 0.2903, 0.5879], ["Hf", 0.4417, 0.7382, 0.9706], ["Mg", 0.5067, 0.9621, 0.1773], ["O", 0.2353, 0.9182, 0.8137], ["O", 0.84, 0.442, 0.2747], ["O", 0.0522, 0.0931, 0.955], ["O", 0.1557, 0.3926, 0.9094], ["O", 0.3378, 0.3964, 0.7597], ["O", 0.4468, 0.8425, 0.3359], ["Hf", 0.9183, 0.9631, 0.9578], ["Hf", 0.3222, 0.8319, 0.6733], ["O", 0.0467, 0.8326, 0.0499], ["O", 0.9073, 0.0063, 0.1372], ["Hf", 0.1561, 0.5951, 0.5791], ["Mg", 0.0562, 0.1223, 0.1295], ["Mg", 0.8016, 0.0563, 0.4366], ["Mg", 0.427, 0.4098, 0.4997], ["Mg", 0.897, 0.5721, 0.5965], ["Mg", 0.9329, 0.6808, 0.0501], ["O", 0.66, 0.809, 0.5251], ["O", 0.1884, 0.2428, 0.1599]]}, "run_times": ["r²SCAN and HSE06 on the channel's crystal in our DFT code (8 atoms): 120 s on 16 vCPUs (Intel Xeon).", "melt, quench and vibrations of the glass with PET-MAD, 6 runs (113 atoms): 3,678 to 3,972 s each on 4 vCPUs (AMD EPYC).", "r²SCAN relaxation of the glass in our DFT code, 6 runs (113 atoms): 161 to 482 s each on 16 vCPUs (AMD EPYC, Intel Xeon).", "levels of the glass in our DFT code, once with HSE06 and twice with dielectric-dependent PBE0, 6 runs (113 atoms): 420 to 601 s each on 16 vCPUs (AMD EPYC).", "melt and quench of the insulator on the channel with PET-MAD, 10 runs (236 atoms): 1,107 to 2,541 s each on 16 vCPUs (AMD EPYC).", "r²SCAN relaxation of the stack in our DFT code, 10 runs (236 atoms): 178 to 485 s each on 16 vCPUs (AMD EPYC, Intel Xeon)."]}